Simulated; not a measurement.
{"material": "P6/mmm LaZn₅(0001) on Pm-3m LaZn(111)", "family": "joints between two conductors", "design": {"substrate": "LaZn", "film": "LaZn5", "fit": 1}, "method": "One abrupt interface between two stoichiometric slabs in vacuum, at 0 K, with the film strained to the substrate. Indices are on the axes of each space group's standard setting. Each crystal was relaxed beforehand in r²SCAN+rVV10 in VASP. The learned potential PET-MAD ranked its faces and endings, and with D3 chose the arrangement, and but for magnetic metals and some other magnets set the film's thinning and inner displacements and each slab's far face, which DFT holds as they are. r²SCAN+rVV10 in our DFT code (PAW, 480 eV, dipole correction) relaxed up to 6 Å on each side of the interface, and the same atoms of each slab alone, for up to three pairs of endings. The values are those of the pair with the highest work of separation less the cost of its two cuts, which is the potential's less what the bare slabs gain in DFT.", "check_against_measurements": {"summary": "The works were compared with published values for 30 pairs. The 6 pairs of solid elements, whose values rest on estimated surface energies, were 0.27 J/m² off (root mean square), but the 24 of a metal on a carbide, nitride or boride, mostly measured as liquid drops and then raised by 28% (the median by which the solid metals' calculated surface energies exceed their liquids' measured surface tensions), were 1.3 J/m² too high on average, and their differences hardly beat predicting none (1.15 against 1.26 J/m²). The work functions of 41 faces, nearly all of elements, were 0.31 eV off, and 0.11 eV too low on average. Works between other compounds, and the distance, are unchecked. About a fifth of the library was added after this comparison: most of its magnets, ordered alloys and semimetals, every crystal of over 24 atoms, and those with Pr, Nd or a noble gas.", "properties": {"work of separation": {"bar": "missed, with an error in a change of 1.18 J/m², against a bar of 0.45 and 1.44 for predicting no change", "least_change_taken_as_resolved": "1.45 J/m²"}, "contact potential": {"bar": "missed, with an error in a change of 0.41 eV, against a bar of 0.30 and 0.82 for predicting no change", "least_change_taken_as_resolved": "0.45 eV"}}}, "warnings": ["Nothing tests how far the two crystals would react in time, or whether this interface could be grown. Other faces, endings or oxygen contents can give very different values."], "substrate": {"formula": "LaZn", "space_group": "Pm-3m", "lattice_lengths_A": [3.736, 3.736, 3.736], "face": "(111)", "cells_in_the_ending": 1, "outer_planes_before_relaxing": "La, Zn at 1.1 Å, La at 2.2 Å", "on_the_relaxed_bare_face": "each element's outermost atom lies at a depth of 0.0 Å for La and 0.9 Å for Zn", "bare_work_function_eV": 2.51}, "film": {"formula": "LaZn5", "space_group": "P6/mmm", "lattice_lengths_A": [5.41, 5.41, 4.183], "face": "(0001)", "cells_in_the_ending": 1, "outer_planes_before_relaxing": "Zn₃, LaZn₂ at 2.1 Å", "on_the_relaxed_bare_face": "each element's outermost atom lies at a depth of 0.0 Å for Zn and 2.2 Å for La", "note": "The lattice lengths are the unstrained crystal's, and the bare levels the strained film's.", "bare_work_function_eV": 4.81}, "fit": "1 cell of LaZn₅(0001) on 1 of LaZn(111), with [2-1-10] along [10-1], in 24.2 Å² and 30 atoms; the film is strained by −2.3% and −2.3% in the plane and +2.1% along its normal", "values": {"work_of_separation_J_per_m2": 2.78, "shortest_distance_across_A": 2.64, "contact_potential_eV": 2.3}, "standard_errors": {}, "definitions": {"work_of_separation_J_per_m2": "The energy to part the interface into two relaxed slabs, with the film still strained.", "shortest_distance_across_A": "The shortest distance between an atom of the substrate and one of the film.", "contact_potential_eV": "The film's work function less the substrate's, on the bare faces that join."}, "search": ["the learned potential PET-MAD, with D3's dispersion, relaxed 32 placings of 4 pairs of endings, and has a work of separation of 2.83 J/m² for this one", "LaZn ends, before relaxing and in one cell of its face, in La, Zn at 1.1 Å, La at 2.2 Å", "LaZn₅ ends, before relaxing and in one cell of its face, in Zn₃, LaZn₂ at 2.1 Å"], "other_endings": ["in the same DFT with LaZn ending in Zn, La at 1.1 Å, Zn at 2.2 Å, which ranks 0.15 J/m² behind: contact potential +1.38 eV and work of separation 2.62 J/m², with a bare work function of 3.44 eV for LaZn and Zn–Zn nearest across (its joined cell's furthest atom, of Zn, moved 0.48 Å)", "in the same DFT with LaZn ending in Zn, La at 1.1 Å, Zn at 2.2 Å and LaZn₅ ending in LaZn₂, Zn₃ at 2.1 Å, which ranks 0.88 J/m² behind: contact potential +0.30 eV and work of separation 1.88 J/m², with a bare work function of 3.44 eV for LaZn, a bare work function of 3.74 eV for LaZn₅ and Zn–Zn nearest across (its joined cell's furthest atom, of Zn, moved 0.32 Å)"], "bonding": "shortest distance across 2.64 Å (Zn–Zn, the film's atom first); contacts within 1.17 times their covalent radii and 0.7 Å of both atoms' shortest: Zn–Zn 12.4 per nm² at 2.64–2.65 Å, Zn–La 24.8 per nm² at 3.15–3.16 Å", "structure": {"cell_A": [[5.284, 0.0, 0.0], [-2.642, 4.576, 0.0], [0.0, 0.0, 38.4]], "symbols": "Zn La Zn La Zn La Zn La Zn La Zn La La Zn Zn Zn Zn Zn La Zn Zn Zn Zn Zn La Zn Zn Zn Zn Zn", "substrate_atoms": 12, "positions_from_the_learned_potential_A": [[-0.01, 3.04, 7.54], [2.64, 1.52, 8.1], [2.64, 4.57, 9.14], [-0.01, 3.05, 10.45], [2.64, 1.53, 11.36], [0.0, 0.0, 12.48], [0.0, 3.05, 13.56], [2.65, 1.53, 14.82], [0.01, 0.0, 15.4], [0.01, 3.05, 17.07], [2.65, 1.54, 18.07], [0.01, 0.02, 18.33], [0.01, 0.02, 30.86], [0.01, 3.07, 30.84], [2.65, 1.55, 30.83], [2.65, 0.02, 28.7], [1.33, 2.3, 28.7], [-1.31, 2.3, 28.7], [0.01, 0.02, 26.56], [0.01, 3.07, 26.56], [2.65, 1.54, 26.56], [2.65, 0.02, 24.44], [1.33, 2.3, 24.44], [-1.31, 2.29, 24.44], [0.01, 0.02, 22.36], [0.01, 3.07, 22.33], [2.65, 1.54, 22.29], [0.01, 4.57, 20.17], [1.31, 2.31, 20.17], [-1.29, 2.31, 20.17]], "relaxed_positions_A": [[-0.01, 3.04, 7.54], [2.64, 1.52, 8.1], [2.64, 4.57, 9.14], [-0.01, 3.05, 10.45], [2.64, 1.53, 11.36], [0.0, 0.0, 12.48], [0.0, 3.05, 13.56], [2.66, 1.52, 14.74], [0.02, -0.0, 15.47], [0.02, 3.05, 16.98], [2.65, 1.53, 18.09], [-0.0, 0.01, 18.52], [0.0, 0.02, 30.94], [-0.0, 3.07, 30.92], [2.65, 1.54, 30.91], [2.64, 0.01, 28.78], [1.32, 2.3, 28.78], [-1.32, 2.3, 28.78], [-0.0, 0.02, 26.64], [0.0, 3.06, 26.64], [2.64, 1.54, 26.64], [2.64, 0.02, 24.51], [1.32, 2.3, 24.51], [-1.32, 2.3, 24.51], [-0.0, 0.01, 22.45], [0.0, 3.06, 22.38], [2.64, 1.54, 22.35], [-0.0, 4.57, 20.25], [1.31, 2.31, 20.23], [-1.31, 2.31, 20.25]], "largest_force_eV_per_A": 0.026}, "run_times": ["structure search with the learned potential PET-MAD and D3 (30 atoms): 109 s on 16 vCPUs (AMD EPYC).", "r²SCAN+rVV10 relaxation of a slab in our DFT code, 7 runs (12 to 30 atoms): 21 to 70 s each on 16 vCPUs (AMD EPYC, Intel Xeon).", "r²SCAN+rVV10 single point of a slab in our DFT code, 7 runs (12 to 30 atoms): 24 to 59 s each on 16 vCPUs (AMD EPYC, Intel Xeon)."]}